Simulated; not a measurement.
{"formula": "NaMoSbO5", "space_group": "P2_1/c", "property": "relaxed structure and formation energy", "method": {"name": "r²SCAN", "program": "dft", "known_error": "On oxides and halides in our tests, it missed measured formation enthalpies by 0.07 eV per atom and volumes by 1% on average. Its competing phases and elements may have used one too. Put on one zero, their energies agreed within 0.13 meV per atom in nine of ten, but about one magnetic run in fifty ended in another state."}, "notes": ["A learned potential took the relaxation's first steps, and DFT finished it. No distortion of lower symmetry was looked for, except any that an order of spins or orbitals brings, so the crystal may be unstable against one.", "The values with spin–orbit coupling rest on a further run, with no atom moved. All the others leave it out.", "The hull is built from a list of measured and predicted phases of these elements, in the same method. Most of those were relaxed by a learned potential and then loosely by DFT, which in a few left the potential's cell as it was.", "In our tests the cohesive energies of 22 transition metals missed by 0.4 eV per atom on average, and a compound carries its elements' errors in proportion.", "A label such as O1 counts that element's sites, in the structure's order.", "The formation energy is relative to bcc Na, bcc Mo, rhombohedral Sb and O₂ molecules.", "Our list of phases has no other structure of this formula, so none was compared.", "In a wide-gap oxide of Ti, V, Nb, Ta, Mo or W, the gap in r²SCAN is typically 0 to 15% below the measured edge of absorption, by our tests."], "values": {"formation_energy_eV_per_atom": -1.966, "energy_above_hull_meV_per_atom": 0, "cohesive_energy_eV_per_atom": 4.9, "band_gap_eV": 3.59, "gap_is_direct": false, "least_direct_gap_eV": 3.71, "density_g_per_cm3": 4.15, "volume_Å3_per_atom": 16.05, "magnetic_order": "none", "formation_energy_with_spin_orbit_eV_per_atom": -1.961, "band_gap_with_spin_orbit_eV": 3.58, "least_direct_gap_with_spin_orbit_eV": 3.7, "dimensions_of_bonding": 3, "is_polar": false, "nearest_neighbours_Å": {"Mo–O": 1.74, "Sb–O": 1.96, "Na–O": 2.38}, "neighbours": {"Na": "6 O at 2.38 to 2.53 Å", "Mo": "4 O (2 at 1.74, 1 at 1.79 and 1 at 1.82 Å) [MoO₄ tetrahedron]", "Sb": "4 O at 1.96 to 2.28 Å [SbO₄, all to one side, with angles of 83 to 163°; 1 more O at 2.91 Å]", "O1 and O2": "1 Mo at 1.74 Å and 2 Na at 2.39 to 2.42 Å", "O3": "1 Mo at 1.82 Å, 1 Sb at 2.15 Å (Mo–O–Sb 132°) and 1 Na at 2.53 Å", "O4": "2 Sb at 1.96 and 1.97 Å (121° apart) and 1 Na at 2.38 Å", "O5": "1 Mo at 1.79 Å and 1 Sb at 2.28 Å (Mo–O–Sb 152°)"}, "shortest_distances_of_other_pairs_Å": {"Na–Na": 3.37, "Sb–Sb": 3.42, "Na–Sb": 3.57, "Mo–Sb": 3.62, "Na–Mo": 3.72, "Mo–Mo": 3.91}, "lowest_mixture_of_other_formulas": [{"formula": "Na2Mo2O7", "space_group": "Cmce", "share_of_atoms": 0.688, "formation_energy_eV_per_atom": -2.205, "structure_is_from": "the Materials Project"}, {"formula": "Sb2O3", "space_group": "Fd-3m", "share_of_atoms": 0.312, "formation_energy_eV_per_atom": -1.406, "structure_is_from": "the Materials Project"}], "energy_above_that_mixture_meV_per_atom": -10}, "measured": ["Measured at an unlisted temperature: a = 8.574 Å, b = 10.926 Å, c = 5.598 Å and β = 102.98° (Inorganic Chemistry Communications 7, 21, 2004; COD 4344274). The relaxed volume is 0.5% larger. In the measured cell, the relaxed fractional coordinates put every atom within 0.07 Å of its measured place.", "Measured: volume 15.97 Å³/atom (diffraction)."], "structure": {"cell": {"a": 8.567, "b": 10.89, "c": 5.636, "beta": 102.42}, "sites": [["Na", "4e", 0.0854, 0.1401, 0.0307], ["Mo", "4e", 0.2002, 0.5926, 0.0597], ["Sb", "4e", 0.4513, 0.1609, 0.8275], ["O", "4e", 0.0634, 0.6846, 0.1646], ["O", "4e", 0.1243, 0.5455, 0.7625], ["O", "4e", 0.2452, 0.0425, 0.7512], ["O", "4e", 0.3374, 0.2368, 0.0587], ["O", "4e", 0.3852, 0.6726, 0.0748]], "relaxed_in": "r²SCAN", "before_relaxation": {"source": "a measured one from the Crystallography Open Database", "space_group": "P2_1/c", "cell": {"a": 8.574, "b": 10.926, "c": 5.598, "beta": 102.98}, "sites": [["Na", "4e", 0.089, 0.1412, 0.0353], ["Mo", "4e", 0.2016, 0.5923, 0.0582], ["Sb", "4e", 0.4512, 0.1608, 0.823], ["O", "4e", 0.0638, 0.6816, 0.1595], ["O", "4e", 0.1291, 0.5475, 0.7585], ["O", "4e", 0.2455, 0.043, 0.7497], ["O", "4e", 0.3375, 0.2396, 0.0487], ["O", "4e", 0.3859, 0.6724, 0.0815]]}}, "notes_on_the_results": {"notes": ["Through its 6 O, Na shares edges with 1 Na and 1 Sb, and corners with 2 Na (Na–O–Na 100°), 5 Mo and 1 Sb. Through its 4 O, Mo shares corners with 5 Na and 2 Sb. Through its 4 O, Sb shares an edge with 1 Na, and corners with 1 Na, 2 Mo and 2 Sb (Sb–O–Sb 121°).", "The relaxed crystal is itself among the listed phases, one from the Materials Project, and the Materials Project or the COD lists a sample in its space group.", "No moments survive from a start with parallel spins.", "The band gap is indirect, from a point near k = (0.54, 0, −0.46) to the zone-boundary point k = (0.5, 0.5, 0). The least direct gap lies at a point near k = (0.58, 0.3, −0.32). Here k is in the reciprocal axes of the conventional cell."]}, "run_times": {"relaxation_and_ground_state": ["The learned potential PET-MAD, first guess at the structure, which DFT may not use (32 atoms): 12 s on 4 vCPUs (Intel Xeon).", "r²SCAN single point, 2 runs (32 atoms): 12 s (20 k-points, spin-polarised) and 23 s (84 k-points) on 16 vCPUs (AMD EPYC).", "r²SCAN single point (32 atoms, 12 k-points): 20 s on 4 vCPUs (AMD EPYC).", "r²SCAN relaxation (32 atoms, 20 k-points, 8 steps): 18 s on 16 vCPUs (AMD EPYC).", "r²SCAN single point with band energies, 3 runs (32 atoms, 20 k-points): from 16 s (bands at 34 k-points) to 23 s (bands at 36 k-points) on 16 vCPUs (AMD EPYC), summing to 62 s.", "r²SCAN+SOC single point with band energies (32 atoms, 12 k-points, bands at 17 k-points): 37 s on 16 vCPUs (AMD EPYC).", "Together these used 43 vCPU-minutes."]}}